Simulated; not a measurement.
{"formula": "K3CaMn2Cl9", "space_group": "P-3m1", "property": "relaxed structure and formation energy", "method": {"name": "r²SCAN+U+rVV10 (U = 1.7 eV on Mn)", "program": "dft", "known_error": "On oxides and halides with a U in our tests, it missed measured formation enthalpies by 0.03 eV per atom and volumes by 2% on average. Its competing phases and elements may have used any of our builds. Put on one zero, their energies agreed within 0.13 meV per atom in nine of ten, but about one magnetic run in fifty ended in another state."}, "notes": ["A learned potential took the relaxation's first steps, and DFT finished it. No distortion of lower symmetry was looked for, except any that an order of spins or orbitals brings, so the crystal may be unstable against one.", "The hull is built from a list of measured and predicted phases of these elements, in the same method. Most of those were relaxed by a learned potential and then loosely by DFT, which in a few left the potential's cell as it was.", "The energies of the metals with a U, and of O₂, F₂ and Cl₂, each have a shift that is fitted to measured formation enthalpies.", "A label such as K1 counts that element's sites, in the structure's order.", "The formation energy is relative to bcc K, fcc Ca, Mn's fitted energy and Cl₂'s fitted energy.", "Our list of phases has no other structure of this formula, so none was compared.", "In our tests on five chlorides and bromides, the gap in r²SCAN with a U was up to 1.5 eV too narrow.", "r²SCAN+U+rVV10 can choose the wrong magnetic order, or give one to a crystal that really has none."], "structure": {"cell": {"a": 7.196, "c": 8.877}, "sites": [["K", "1a", 0, 0, 0], ["K", "2d", "1/3", "2/3", 0.318], ["Ca", "1b", 0, 0, 0.5], ["Mn", "2d", "1/3", "2/3", 0.8397], ["Cl", "3e", 0.5, 0, 0], ["Cl", "6i", 0.171, 0.829, 0.6768]], "relaxed_in": "r²SCAN+U+rVV10 (U = 1.7 eV on Mn)", "before_relaxation": {"source": "a calculated one from the Alexandria database", "space_group": "P-3m1", "cell": {"a": 7.28, "c": 9.027}, "sites": [["K", "1a", 0, 0, 0], ["K", "2d", "1/3", "2/3", 0.3055], ["Ca", "1b", 0, 0, 0.5], ["Mn", "2d", "1/3", "2/3", 0.8369], ["Cl", "3e", 0.5, 0, 0], ["Cl", "6i", 0.1712, 0.8288, 0.6784]]}}, "values": {"formation_energy_eV_per_atom": -2.092, "energy_above_hull_meV_per_atom": 43, "band_gap_eV": 4.85, "gap_is_direct": false, "least_direct_gap_eV": 4.86, "density_g_per_cm3": 2.45, "volume_Å3_per_atom": 26.54, "magnetic_order": "antiferromagnetic", "kind_of_order_is_decided_in_this_method": true, "net_moment_μB_per_formula_unit": 0.0, "dimensions_of_bonding": 3, "is_polar": false, "nearest_neighbours_Å": {"Mn–Cl": 2.49, "Ca–Cl": 2.65, "K–Cl": 3.5}, "neighbours": {"K1": "12 Cl (6 at 3.57 and 6 at 3.60 Å) [KCl₁₂ cuboctahedron]", "K2": "12 Cl (3 at 3.50, 6 at 3.60 and 3 at 3.77 Å) [KCl₁₂ cuboctahedron]", "Ca": "6 Cl at 2.65 Å [CaCl₆ octahedron]", "Mn": "6 Cl (3 at 2.49 and 3 at 2.52 Å) [MnCl₆ octahedron]", "Cl1": "2 Mn at 2.52 Å (180° apart) and 4 K (2 at 3.50 and 2 at 3.60 Å)", "Cl2": "1 Mn at 2.49 Å, 1 Ca at 2.65 Å and 4 K (1 at 3.57, 2 at 3.60 and 1 at 3.77 Å)"}, "lowest_mixture_of_other_formulas": [{"formula": "KMnCl3", "space_group": "Pnma", "share_of_atoms": 0.667, "formation_energy_eV_per_atom": -1.919, "structure_is_from": "the Materials Project"}, {"formula": "KCaCl3", "space_group": "Cmcm", "share_of_atoms": 0.333, "formation_energy_eV_per_atom": -2.567, "structure_is_by_analogy": true}], "energy_above_that_mixture_meV_per_atom": 43}, "notes_on_the_results": {"notes": ["Through its 6 Cl, Ca shares corners with 6 Mn. Through its 6 Cl, Mn shares corners with 3 Ca and 3 Mn (Mn–Cl–Mn 180°). That count leaves out K.", "Occupations of the d shells' natural orbitals, out of 1 for each spin, with U = 1.7 eV on Mn: Mn, majority 1.00 × 3, 0.99 × 2 and minority 0.10 × 2, 0.03 × 3.", "The band gap is indirect, from A to Γ. The least direct gap lies at A."]}, "run_times": {"relaxation_and_ground_state": ["The learned potential PET-OMat, first guess at the structure, which DFT may not use (15 atoms): 11 s on 4 vCPUs (Intel Xeon).", "r²SCAN+U+rVV10 single point, 7 runs (spin-polarised): from 7 s (15 atoms, 36 k-points, light settings) to 23 s (30 atoms, 9 k-points, light settings) on 4 vCPUs, summing to 84 s.", "r²SCAN+U+rVV10 single point, 4 runs (30 atoms, spin-polarised, light settings): from 6 s (18 k-points) to 12 s (24 k-points) on 16 vCPUs, summing to 31 s.", "r²SCAN+U+rVV10 relaxation, 3 runs (15 atoms, spin-polarised): from 8 s (36 k-points, 6 steps) to 31 s (5×5×5 k-mesh, 4 steps) on 16 vCPUs, summing to 54 s.", "r²SCAN+U+rVV10 single point with band energies, 2 runs (15 atoms, 5×5×5 k-mesh, spin-polarised): 9 s (bands at 6 k-points) and 25 s (bands at 25 k-points) on 16 vCPUs.", "Together these used 38 vCPU-minutes."]}}